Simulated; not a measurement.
{"formula": "Sr2Zn3Al5", "space_group": "Ibam", "property": "orbital make-up of the electronic states", "method": {"name": "r²SCAN, with Löwdin's projections of the states", "program": "our DFT code", "known_error": "In our tests on 61 crystals, our DFT code and VASP agreed within 0.05 eV on a centre and 1 point on a share nine times in ten, but another choice of orbitals often changes a share by 10 to 60% of itself, and typically moves a centre by 0.1 eV, or by 0.3 for an early metal's d and 0.7 for a metal's p."}, "notes": ["Our DFT code projects the states on free atoms' orbitals, made orthogonal by Löwdin's method, and our own script averages over energy, so counts and shares are approximate.", "A shell's centre is the mean energy of the middle 80% of its filled states, over all its element's atoms, and its marks are the means around their 10% and 90% points. Its count includes its share of the bonds, so a formally empty shell has one too.", "In our tests against measurement (in arXiv:1505.05245 and arXiv:2007.11150), r²SCAN put the d states of Zn and Cd 1.6 to 3.2 eV too high.", "Energies are from the Fermi level, and states are counted down to −17 eV. A shell may have gaps between its marks, so its centre is a mean and needn't be a level. Weight in a distant band can pull a mark far out, and the centre too.", "Densities of states are of both spins, and are converged to about 5%, except beside narrow peaks and in dips. Those at the Fermi level are averaged over about 0.1 eV, so beside a steep edge they take in its tail.", "The rest of the states lies in shells that aren't named, such as most elements' outer s, or in no orbital, as between the atoms. Most metals' empty p shells aren't projected on, so their neighbours' counts and shares take in part of that weight.", "The empty d shell of Sr is projected on for the shares, and not for the counts.", "The d shell of Sr is wide enough to take in part of the neighbours' states, so its weight at the Fermi level can be too high."], "structure": {"cell": {"a": 11.264, "b": 12.185, "c": 6.072}, "sites": [["Sr", "8j", 0.248, 0.126, 0], ["Zn", "4a", 0, 0, 0.25], ["Zn", "8j", 0.1378, 0.378, 0], ["Al", "4b", 0.5, 0, 0.25], ["Al", "8g", 0, 0.2566, 0.25], ["Al", "8j", 0.1334, 0.8769, 0]], "relaxed_in": "r²SCAN", "starting_structure": "a calculated one from the Alexandria database"}, "values": {"filled_shells": {"Zn 3d": {"electrons_per_atom": 9.9, "centre_eV": -7.51, "lower_mark_eV": -7.7, "upper_mark_eV": -7.3}, "Al 3p": {"electrons_per_atom": 2.8, "centre_eV": -2.64, "lower_mark_eV": -6.7, "upper_mark_eV": -0.5}}, "states_at_the_fermi_level_per_eV_per_atom": 0.34, "mean_states_per_eV_per_atom_in_ranges_from_the_fermi_level": {"−1.5 to 0 eV": 0.46, "−0.3 to 0 eV": 0.34, "0 to 0.3 eV": 0.33, "0 to 1.5 eV": 0.25}, "shares_at_the_fermi_level_percent": {"Al 3p": 56, "Sr 4d": 24, "Zn 3d": 1, "the rest": 19}, "states_at_the_fermi_level_per_eV_per_atom_of_its_element": {"Sr 4d": 0.42, "Zn 3d": 0.012, "Al 3p": 0.38}}, "ground_state": {"method": "r²SCAN", "program": "our DFT code", "energy_above_hull_meV_per_atom": 17, "magnetic_order": "none"}, "notes_on_the_results": {"notes": ["Within 1.5 eV of the Fermi level the density of states, per eV and atom and averaged over about 0.1 eV, is highest (0.63) at −1.40 eV. It stays above half of that from −2.18 to +0.23 eV, which reaches beyond those 1.5 eV. Within 1.5 eV of the Fermi level it is lowest (0.19) at +0.55 eV."]}, "run_times": {"this_property": ["Our DFT code, r²SCAN single point with density of states, 2 runs (20 atoms, 7×7×7 k-mesh, 12×12×12 k-mesh for the density of states): 71 to 76 s each on 16 vCPUs (AMD EPYC).", "Of these, the runs added for the analysis of the shells (methods run: r²SCAN) used 20 vCPU-minutes.", "Of these, the runs added for the analysis of the Fermi level (methods run: r²SCAN) used 19 vCPU-minutes.", "A calculation may also rest on runs that weren't added for it."]}}